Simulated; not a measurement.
{"formula": "KCdSb", "space_group": "P4/nmm", "property": "point defect", "of": {"defect": "interstitial Sb"}, "method": {"name": "r²SCAN+rVV10 supercell at one k-point, searched from several starting structures in PBEsol, corrected for its size, and set against HSE06's band edges", "program": "VASP 6.6.1, with our DFT code for the band edges and the permittivity, and pydefect 0.10.1 for the correction", "known_error": "This sort of defect wasn't checked systematically, but donors' levels deeper than 0.1 eV were 0.4 eV from measured ones on average, and anion vacancies' 0.6 eV; formation energies were 0.5 eV off for Schottky and Frenkel pairs, nearly all in halides, and a like calculation of neutral oxygen vacancies was 0.8 eV off; those tests had no host whose gap r²SCAN closes."}, "notes": ["Each charge's spin was chosen at a k-point that splits degenerate levels, and in PBEsol unless another came close there, so a higher one may be the true one. Only its likeliest places were calculated, so a lower one may have been missed. Only the nearest neighbours are listed, so longer bonds may be left out.", "The remaining notes are on the crystal's structure and ground state.", "A real form can lie above another if it is made at high pressure or temperature. DFT can also misrank two forms, as r²SCAN puts rutile above anatase, and hcp Co above bcc."], "caution": "Some of these results are doubtful; see the notes after them.", "structure": {"origin_choice": 2, "cell": {"a": 4.786, "c": 8.218}, "sites": [["K", "2c", 0.25, 0.25, 0.3431], ["Cd", "2a", 0.75, 0.25, 0], ["Sb", "2c", 0.25, 0.25, 0.7877]], "relaxed_in": "r²SCAN+rVV10", "starting_structure": "a calculated one from the Materials Project"}, "values": {"host_band_gap_eV": 0.37, "stable_charges": [1, 0], "transition_levels": [{"charges": "+1/0", "above_valence_band_eV": 0.35, "below_conduction_band_eV": 0.02}], "formation_energy_with_fermi_level_at_valence_band_top_eV": {"+2": 2.33, "+1": 1.99, "0": 2.34, "-1": 2.82}, "formation_energy_with_fermi_level_in_mid_gap_eV": 2.17, "growth_for_these_energies": {"favours_the_defect": "most", "chemical_potentials_from_elements_at_0_K_eV": {"Sb": 0.0}, "in_equilibrium_with": ["elemental Sb"]}, "opposite_growth": {"chemical_potentials_from_elements_at_0_K_eV": {"Sb": -1.04}, "in_equilibrium_with": ["solid KCd₁₃ from the Materials Project", "solid K₁₁Cd₂Sb₅ from the Materials Project"], "adds_to_formation_energy_eV": 1.04}, "unpaired_electrons": {"+1": 0, "0": 1}}, "ground_state": {"method": "r²SCAN+rVV10", "program": "our DFT code", "energy_above_hull_meV_per_atom": 6, "magnetic_order": "none"}, "notes_on_the_results": {"notes": ["Charges from +3 to −3 were calculated, in a supercell of 48 atoms whose images lie 12.6 Å apart. There, at one mean-value k-point, away from Γ, VASP relaxed 25 defect structures with PBEsol, and then, with r²SCAN+rVV10, the best at each charge that the defect held. A relaxation stops, often at its first step in the second functional, once it is predicted to gain under 4 meV more in the first or 8 meV in the second, and that gain is counted. One that runs out of steps may have up to 50 meV left. The size correction (after Kumagai and Oba) uses a static permittivity of 9.7 to 19.0 by axis, from our DFT code's perturbation theory with r²SCAN. That functional gives this crystal a direct gap of only 0.08 eV, so the permittivity is a rough one, from a coarse k-mesh that avoids the points of high symmetry.", "Aligned by the mean electrostatic potential, HSE06's valence-band top lies 0.12 eV below r²SCAN+rVV10's, and its conduction-band bottom 0.22 eV above r²SCAN+rVV10's, whose gap is 0.04 eV with the supercell's settings. Since its bands meet or nearly do, r²SCAN+rVV10's edges needn't be the same states as HSE06's, so whatever rests on them is rough. Spin–orbit coupling is left out, and may narrow that gap by up to a few tenths of an eV. Unless it is said below, a deep level stays put while those edges move, so its depth changes by that edge's shift.", "No negative state was found to be stable in the gap (though the crossing (0/−1) lies only 0.11 eV inside the conduction band).", "At a charge of 0, with one unpaired electron and 67% of the atoms' spin on seven Sb, it has 1 Sb at 2.68 Å, 2 Cd at 2.85 Å and 1 K at 3.09 Å, and one Sb atom has moved 1.4 Å away from it. At a charge of +1, it has 2 Sb at 2.85 Å, 1 Cd at 3.15 Å and 4 K at 3.19 to 3.33 Å, and 2 K atoms have moved 0.8 to 0.9 Å away from it.", "With the Fermi level at the valence-band top, the formation energy is 3.14 eV at a charge of +3. By these runs that charge is never stable, and in a larger cell the defect may not keep it.", "The remaining notes are on the crystal's structure and ground state.", "The crystal lies 6 meV per atom above another structure of this formula, one built by analogy with a form of NaCdSb, in space group Pnma.", "In r²SCAN+rVV10, a gap as narrow as this crystal's is often half the real one, or less."]}, "run_times": {"this_property": ["Our DFT code, r²SCAN single point, 2 runs (6 atoms): 9 s (75 k-points) and 17 s (486 k-points) on 4 vCPUs.", "Our DFT code, r²SCAN single point with band energies, 4 runs (6 atoms, 256 k-points): from 11 s (bands at 4 k-points) to 20 s (bands at 126 k-points) on 4 vCPUs (AMD EPYC), summing to 58 s.", "Our DFT code, HSE06 single point with band energies, 6 runs (6 atoms, 72 k-points): from 50 s (bands at 3 k-points) to 77 s (bands at 6 k-points) on 16 vCPUs (AMD EPYC), summing to 6.1 min.", "Our DFT code, r²SCAN single point with band energies (6 atoms, 108 k-points, bands at 4 k-points): 6 s on 4 vCPUs (AMD EPYC).", "Our DFT code, r²SCAN DFPT permittivity and Born charges with their ground state (6 atoms, 75 k-points): 4.0 min on 4 vCPUs (AMD EPYC).", "Our DFT code, r²SCAN DFPT Γ-point phonons with their ground state (6 atoms, 75 k-points): 8.1 min on 4 vCPUs (AMD EPYC).", "pydefect, finite-size charge corrections, 35 runs: 2 to 3 s each on 4 vCPUs, summing to 72 s.", "Its runs, timed or not, include those on the perfect crystal, and any on an element, but not those behind its hull of competing phases."]}}